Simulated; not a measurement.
{"material": "amorphous Zn₄₀Ga₃₆Al₂₄ oxide", "family": "amorphous oxide semiconductors", "design": {"base": "Zn", "second": "Ga", "second_percent": 36, "third": "Al", "third_percent": 24, "fourth": null, "fourth_percent": 0}, "nominal_atomic_percent": {"Al": 10.43, "Ga": 15.65, "O": 56.52, "Zn": 17.39}, "method": "One cell of this glass, which learned potentials quenched from the melt and DFT then relaxed. One cell's values scatter about the glass's. Springs kept the hot anions from pairing. So fast a quench leaves more disorder than a real glass has, and the composition may really crystallise or unmix. VASP then calculated the cells in r²SCAN+rVV10 at one k-point, without spin. A cell counts as relaxed if no force is over 0.15 eV/Å. A learned potential proposes how the ions follow a strain or a field, and directions in which it slides are pinned. That can leave one cell's modulus a fifth too high. The moduli are Voigt's averages, an upper bound. Neighbours are counted within 1.32 times the cation's usual distance to its three nearest anions, and their means are over the cations. The mean bond length averages each kind of bond's median. The formation energy is from the elements' crystals and molecules, whose runs had their own cutoff and k-meshes, with no correction. The electrons' responses are plain r²SCAN's. The spectrum is of independent electrons on a finer mesh, with the empty bands raised by HSE06's shift. Tauc's line is fitted where α is 30,000 to 200,000 per cm, and no gap is given where it ends well below the cells' lowest transitions. The index is at 633 nm, from ε∞ in a finite field, with that spectrum's dispersion.", "check_against_measurements": {"summary": "Against measurements on dense films and bulk glasses of oxides and oxynitrides, this method's mean error, and its root-mean-square error in a change, were: density 1% low and 5% (45 cases); Young's modulus 18% low and 21% (29 cases); index 1% high and 3% (34 cases); dielectric constant κ 3% low and 37% (76 cases); Tauc gap 13% low and 23% (31 cases, and 1 with no value). Over amorphous materials of all sorts, they were 1% high and 2% for 50 bond lengths, and 1% high and 13% for 53 coordination numbers. No formation energy or thermal conductivity was compared.", "properties": {"density": {"bar": "met", "least_change_taken_as_resolved": "12%"}, "Young's modulus": {"bar": "missed, with an error in a change of 21% (23% among films), against a bar of 11% and 64% for predicting no change", "least_change_taken_as_resolved": "26%"}, "refractive index": {"bar": "missed, with an error in a change of 4.1% among films, against a bar of 3.5% and 19% for predicting no change", "least_change_taken_as_resolved": "7%"}, "dielectric constant κ": {"bar": "missed, with an error in a change of 37% (45% among films), against a bar of 15% and 90% for predicting no change", "least_change_taken_as_resolved": "57%"}, "mean bond length": {"bar": "missed, with an error in a change of 2.7% among films, against a bar of 2% and 22% for predicting no change", "least_change_taken_as_resolved": "4%"}, "mean coordination number": {"bar": "missed, with an error in a change of 13% (15% among films), against a bar of 10% and 69% for predicting no change", "least_change_taken_as_resolved": "17%"}}}, "atoms_in_the_cell": {"Al": 11, "Ga": 15, "O": 57, "Zn": 18}, "density_g_per_cm3": 4.653, "youngs_modulus_gpa": 105.763, "mean_coordination": 4.273, "mean_bond_length_angstrom": 1.898, "formation_energy_ev_per_atom": -2.164, "static_dielectric_constant": 9.623, "refractive_index": 1.837, "bulk_modulus_gpa": 77.496, "shear_modulus_gpa": 41.556, "electronic_dielectric_constant": 3.276, "hse06_gap_between_levels_at_gamma_ev": 3.37, "failures": [], "structure_from_the_learned_potential": {"cubic_cell_side_angstrom": 10.736, "positions_angstrom": {"Al": [[0.561, 4.23, 7.93], [8.267, 5.066, 7.272], [1.382, 1.141, 6.041], [4.899, 7.753, 8.787], [7.679, 6.683, 9.835], [1.849, 0.242, 0.494], [0.306, 6.88, 9.999], [3.189, 9.866, 4.067], [5.61, 10.311, 2.331], [2.806, 8.143, 0.285], [5.284, 6.993, 1.662]], "Ga": [[10.498, 1.544, 9.015], [4.449, 4.223, 3.595], [8.886, 6.543, 4.42], [3.917, 2.659, 6.259], [5.177, 10.328, 6.8], [3.279, 6.839, 4.916], [7.754, 8.425, 7.487], [8.48, 9.607, 3.567], [5.966, 8.481, 4.656], [0.703, 8.656, 4.868], [3.22, 1.829, 2.685], [5.78, 2.379, 0.943], [8.146, 3.458, 10.25], [3.292, 5.189, 7.277], [6.717, 2.634, 5.694]], "O": [[1.624, 1.393, 1.884], [7.761, 8.009, 4.156], [4.327, 4.484, 5.819], [8.767, 6.884, 7.316], [5.104, 6.959, 5.163], [2.098, 9.439, 1.197], [0.676, 8.823, 6.749], [6.818, 3.925, 7.077], [8.715, 1.897, 9.304], [8.251, 1.886, 5.076], [4.328, 3.058, 1.894], [9.296, 7.238, 10.297], [0.552, 2.239, 4.906], [6.676, 7.729, 8.81], [7.031, 10.718, 3.325], [3.103, 0.828, 10.188], [4.528, 6.038, 8.476], [2.808, 1.323, 6.958], [0.781, 6.373, 0.86], [10.599, 6.971, 4.888], [8.696, 9.862, 8.144], [8.041, 5.314, 5.423], [1.706, 4.203, 6.59], [5.777, 0.509, 0.846], [0.262, 0.393, 10.379], [6.166, 3.597, 4.19], [2.912, 5.409, 3.789], [3.252, 2.729, 4.299], [0.964, 2.919, 9.038], [0.455, 5.858, 8.555], [5.754, 0.2, 8.479], [2.369, 8.272, 4.081], [6.77, 6.812, 0.632], [7.38, 2.927, 1.735], [6.724, 9.276, 6.24], [9.081, 9.114, 1.907], [6.29, 3.146, 10.103], [4.407, 8.569, 10.305], [9.709, 3.796, 0.385], [2.48, 6.755, 6.574], [1.744, 10.663, 4.733], [4.56, 9.704, 5.096], [3.565, 6.819, 1.21], [5.485, 8.554, 2.623], [9.972, 9.914, 4.642], [1.69, 7.967, 9.612], [5.365, 1.485, 6.109], [3.981, 0.15, 2.85], [4.153, 8.918, 7.671], [3.878, 3.485, 8.102], [9.684, 1.16, 2.292], [9.697, 4.005, 7.237], [5.5, 5.571, 2.7], [7.85, 5.067, 9.136], [8.727, 5.85, 2.677], [10.734, 1.038, 7.197], [0.862, 4.149, 2.642]], "Zn": [[7.518, 0.59, 8.694], [9.712, 2.647, 5.937], [2.79, 2.116, 8.86], [9.889, 10.094, 6.722], [0.02, 6.89, 6.931], [0.316, 0.781, 3.565], [0.05, 2.69, 1.586], [7.987, 1.742, 3.134], [7.174, 4.611, 2.689], [1.547, 3.986, 4.522], [2.312, 8.392, 7.791], [9.784, 10.467, 0.898], [2.181, 5.677, 1.986], [6.091, 5.328, 5.494], [10.229, 5.196, 1.644], [4.715, 10.492, 10.02], [5.599, 4.264, 8.674], [8.503, 7.394, 1.44]]}}, "structure_relaxed_by_dft": {"cubic_cell_side_angstrom": 10.699, "positions_angstrom": {"Al": [[0.562, 4.206, 7.94], [8.249, 5.039, 7.26], [1.385, 1.121, 6.003], [4.872, 7.728, 8.76], [7.643, 6.661, 9.802], [1.842, 0.216, 0.507], [0.292, 6.887, 9.972], [3.174, 9.819, 4.003], [5.59, 10.274, 2.311], [2.779, 8.092, 0.303], [5.26, 6.961, 1.658]], "Ga": [[10.47, 1.515, 8.984], [4.44, 4.204, 3.594], [8.862, 6.522, 4.416], [3.905, 2.634, 6.24], [5.148, 10.305, 6.763], [3.273, 6.821, 4.906], [7.739, 8.395, 7.46], [8.438, 9.602, 3.562], [5.945, 8.458, 4.636], [0.709, 8.638, 4.833], [3.189, 1.832, 2.671], [5.738, 2.367, 0.918], [8.105, 3.444, 10.252], [3.27, 5.17, 7.25], [6.713, 2.605, 5.677]], "O": [[1.592, 1.38, 1.874], [7.739, 7.982, 4.139], [4.325, 4.47, 5.789], [8.758, 6.851, 7.272], [5.097, 6.937, 5.184], [2.107, 9.39, 1.243], [0.668, 8.806, 6.716], [6.803, 3.899, 7.056], [8.696, 1.866, 9.336], [8.246, 1.844, 5.058], [4.301, 3.065, 1.879], [9.25, 7.233, 10.262], [0.557, 2.233, 4.88], [6.644, 7.704, 8.777], [6.981, 0.003, 3.323], [3.105, 0.827, 10.191], [4.501, 6.018, 8.449], [2.802, 1.279, 6.944], [0.792, 6.413, 0.873], [10.585, 6.94, 4.856], [8.667, 9.836, 8.14], [8.032, 5.263, 5.404], [1.685, 4.184, 6.578], [5.791, 0.497, 0.827], [0.279, 0.339, 10.325], [6.168, 3.542, 4.149], [2.899, 5.385, 3.789], [3.242, 2.707, 4.3], [0.977, 2.896, 9.04], [0.468, 5.835, 8.554], [5.721, 0.216, 8.449], [2.367, 8.229, 4.034], [6.733, 6.771, 0.63], [7.364, 2.949, 1.665], [6.713, 9.261, 6.211], [9.026, 9.106, 1.894], [6.247, 3.11, 10.032], [4.38, 8.525, 10.28], [9.698, 3.829, 0.37], [2.441, 6.741, 6.556], [1.741, 10.618, 4.69], [4.523, 9.661, 5.062], [3.555, 6.758, 1.191], [5.455, 8.522, 2.605], [9.935, 9.899, 4.624], [1.67, 7.976, 9.582], [5.351, 1.46, 6.073], [3.974, 0.161, 2.817], [4.134, 8.896, 7.648], [3.858, 3.465, 8.066], [9.624, 1.175, 2.255], [9.667, 3.971, 7.249], [5.487, 5.567, 2.724], [7.813, 5.049, 9.109], [8.704, 5.832, 2.668], [0.001, 1.038, 7.16], [0.882, 4.125, 2.611]], "Zn": [[7.479, 0.602, 8.689], [9.689, 2.622, 5.936], [2.794, 2.088, 8.842], [9.828, 10.068, 6.686], [0.082, 6.846, 6.895], [0.294, 0.798, 3.532], [0.054, 2.683, 1.527], [7.937, 1.771, 3.108], [7.158, 4.609, 2.677], [1.536, 3.981, 4.509], [2.29, 8.409, 7.764], [9.706, 10.453, 0.863], [2.172, 5.645, 1.989], [6.089, 5.31, 5.477], [10.213, 5.208, 1.651], [4.703, 10.442, 9.986], [5.574, 4.256, 8.639], [8.451, 7.385, 1.451]]}}, "run_times": ["melt and quench on the learned potential PET-MAD-S 1.6 (with VASP's single points, to correct its pressure), 6 runs (99 to 101 atoms): 2,902 to 4,891 s each on 16 vCPUs (AMD EPYC, Intel Xeon).", "r²SCAN+rVV10 relaxation in VASP, 6 runs (99 to 101 atoms): 536 to 1,684 s each on 16 vCPUs (AMD EPYC, Intel Xeon).", "r²SCAN response to a field in VASP, 4 runs (99 to 101 atoms): 1,951 to 2,437 s each on 16 vCPUs (AMD EPYC).", "r²SCAN+rVV10 force constants in VASP, 4 runs (99 to 101 atoms): 1,089 to 1,600 s each on 16 vCPUs (AMD EPYC, Intel Xeon).", "r²SCAN+rVV10 elastic constants in VASP, 6 runs (99 to 101 atoms): 1,685 to 3,223 s each on 16 vCPUs (AMD EPYC, Intel Xeon).", "HSE06 levels in VASP, 4 runs (99 to 101 atoms): 238 to 378 s each on 16 vCPUs (AMD EPYC).", "r²SCAN optical spectrum in VASP, 4 runs (99 to 101 atoms): 1,445 to 2,425 s each on 16 vCPUs (AMD EPYC)."]}